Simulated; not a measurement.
{"formula": "Na2Bi2PaSe6", "space_group": "C2/m", "property": "band gap", "method": {"name": "HSE06, without phonons or spin–orbit coupling", "program": "dft", "known_error": "We have no test on such magnets, and in our tests on four magnetic dioxides of actinides HSE06 missed the measured gap by 0.3 eV on average."}, "notes": ["The least direct gap is taken within one spin.", "Spin–orbit coupling, which is left out, may narrow this gap.", "In our tests on 266 insulators with bismuth, it took 0.45 eV off the gap in the median, and up to 1.7.", "HSE06 with spin–orbit coupling isn't set up here for magnets.", "Coordinates of k are in the reciprocal axes of the conventional cell.", "The remaining notes are on the crystal's structure and ground state.", "Few compounds of Pa have been made, so a missing competing phase is likelier than usual.", "A partly filled 5f shell has several states in r²SCAN, and a calculation can end in one that is up to 0.1 eV per atom above the lowest, with another gap and another ranking of the magnetic orders.", "r²SCAN puts the filled 5f levels of protactinium too high and the empty ones too low, so the real gap may be much wider than r²SCAN's.", "The ground state's two gaps alone don't show whether spin–orbit coupling has inverted the bands.", "r²SCAN+rVV10 can choose the wrong magnetic order, or give one to a crystal that really has none."], "caution": "Some of these results are doubtful; see the notes after them.", "structure": {"cell": {"a": 7.274, "b": 12.524, "c": 7.332, "beta": 109.99}, "sites": [["Na", "4g", 0, 0.1708, 0], ["Bi", "4h", 0, 0.3319, 0.5], ["Pa", "2c", 0, 0, 0.5], ["Se", "4i", 0.2402, 0, 0.2623], ["Se", "8j", 0.2447, 0.1647, 0.7377]], "relaxed_in": "r²SCAN+rVV10", "starting_structure": "a calculated one from the Alexandria database"}, "values": {"band_gap_eV": 2.13, "gap_type": "between opposite spins", "valence_top_at": "zone-boundary point k = (0, 1, 0)", "conduction_bottom_at": "Γ", "least_direct_gap_eV": 2.15, "least_direct_gap_at": "Γ", "band_gap_with_spin_orbit_eV": null}, "ground_state": {"method": "r²SCAN+rVV10", "program": "dft", "energy_above_hull_meV_per_atom": 16, "band_gap_eV": 0.8, "band_gap_with_spin_orbit_eV": 0.16, "magnetic_order": "ferromagnetic", "kind_of_order_is_decided_in_this_method": false}, "notes_on_the_results": {"notes": ["The valence top is in the majority spin, and the conduction bottom in the other.", "HSE06's state is the lower of two that were found with the d or f orbitals filled differently, by 8 meV per atom.", "The remaining notes are on the crystal's structure and ground state.", "The ground state's moments on protactinium are the spins alone, without the orbital moments that spin–orbit coupling brings. The real moments on protactinium, and their order, may be quite different, or they may vanish.", "The magnetic order is undecided, since the lowest states are too close to rank with confidence. The spins lie 7.2 Å or more apart and hardly couple, so they would be paramagnetic at all but the lowest temperatures."]}, "run_times": {"this_property": ["HSE06 single point with band energies, 2 runs (11 atoms, 3×3×3 k-mesh, bands at 7 k-points, spin-polarised): 6.0 to 6.7 min each on 16 vCPUs (Intel Xeon).", "PBEsol+U single point, 2 runs (11 atoms, 8 k-points, spin-polarised): 15 to 18 s each on 4 vCPUs (Intel Xeon).", "PBEsol+U search for the lowest filling of the orbitals (11 atoms, 8 k-points, spin-polarised, light settings): 12 s on 4 vCPUs (Intel Xeon).", "Together these used 3.4 vCPU-hours."]}}